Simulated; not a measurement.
{"formula": "BaLu2O4", "space_group": "Fd-3m", "property": "Seebeck coefficient against doping and temperature", "of": {"carriers": "holes"}, "method": {"name": "Boltzmann equation at a constant relaxation time, on r²SCAN's bands with spin–orbit coupling", "program": "The DFT code and BoltzTraP2 26.3.1", "known_error": "In our only tests with gaps over 1 eV in r²SCAN, on three oxides and TiCoSb, whose gaps reach 2.2 eV, it fell short of all 14 measured coefficients, typically by a third."}, "notes": ["r²SCAN puts lutetium's filled 4f level too high, which may make the holes too heavy. In our tests on 66 wide-gap oxides of Lu, their conductivity mass in r²SCAN was typically 1.5 times that on HSE06's bands, and in 20 it was over twice that.", "BoltzTraP2 interpolated the bands from 48 k-points that symmetry leaves distinct, and misses further points near the edges by about 2 meV.", "Each mass is that of one parabolic band with as many holes and the same conductivity or Seebeck coefficient.", "While one sign of carrier conducts, the coefficient depends on how the relaxation time changes with energy, and not on its length. The second set of values has scattering in proportion to the density of states, which in doped crystals missed measurements by more, nearly always falling short, and sometimes had the wrong sign.", "Doping only moves the Fermi level in the static crystal's bands, which is crude at 10²¹ per cm³. Phonon drag and polarons are left out, and whether the crystal can be so doped or so heated isn't calculated.", "The remaining notes are on the crystal's structure and ground state.", "The gap in r²SCAN is typically 20 to 30% too narrow, by our tests."], "caution": "Some of these results are doubtful; see the notes after them.", "values": {"net_doping_per_cm3": [1e+18, 1e+19, 1e+20, 1e+21], "seebeck_coefficient_microvolt_per_K": {"300 K": [734, 536, 338, 151], "600 K": [798, 600, 402, 204], "900 K": [830, 632, 433, 234]}, "seebeck_coefficient_with_scattering_by_density_of_states_microvolt_per_K": {"300 K": [672, 473, 277, 92], "600 K": [755, 557, 359, 164], "900 K": [800, 601, 403, 206]}, "conductivity_over_relaxation_time_1e18_per_ohm_m_s": {"300 K": [0.011, 0.11, 1.1, 9.5], "600 K": [0.0064, 0.064, 0.64, 5.8], "900 K": [0.0043, 0.043, 0.42, 3.9]}, "fermi_level_below_the_valence_band_top_eV": {"300 K": [-0.16, -0.1, -0.04, 0.03], "600 K": [-0.39, -0.27, -0.15, -0.02], "900 K": [-0.63, -0.45, -0.28, -0.09]}, "conductivity_mass_in_electron_masses": {"300 K": [2.5, 2.6, 2.6, 3.0], "600 K": [4.4, 4.4, 4.4, 4.9], "900 K": [6.6, 6.6, 6.6, 7.2]}, "seebeck_mass_in_electron_masses": {"300 K": [6.4, 6.4, 6.4, 6.2], "600 K": [5.3, 5.3, 5.3, 5.0], "900 K": [4.5, 4.5, 4.5, 4.3]}, "highest_power_factor_over_relaxation_time_1e10_W_per_m_K2_s": {"300 K": 22, "600 K": 24, "900 K": 22}, "doping_at_that_power_factor_per_cm3": {"300 K": 7e+20, "600 K": 1e+21, "900 K": 1e+21}, "seebeck_coefficient_at_that_power_factor_microvolt_per_K": {"300 K": 175, "600 K": 204, "900 K": 234}, "gap_of_these_bands_eV": 3.29}, "structure": {"origin_choice": 2, "cell": {"a": 9.787}, "sites": [["Ba", "8a", 0.125, 0.125, 0.125], ["Lu", "16d", 0.5, 0.5, 0.5], ["O", "32e", 0.2714, 0.2714, 0.2714]], "relaxed_in": "r²SCAN", "starting_structure": "a calculated one from the Open Quantum Materials Database"}, "ground_state": {"method": "r²SCAN", "program": "dft", "energy_above_hull_meV_per_atom": 45, "magnetic_order": "none"}, "notes_on_the_results": {"notes": ["The bands have a gap of 3.29 eV, against a gap of 3.37 eV without spin–orbit coupling.", "Within 0.3 eV of their top, the valence bands have maxima at X (3 valleys, shared by 2 bands), at L (4 valleys, 0.08 eV lower), at L (4 valleys, 0.15 eV lower), at a point near k = (0.72, 0.42, 0) (6 valleys, 0.27 eV lower) and further off at other points. Here k is in the reciprocal axes of the conventional cell. Valleys with a barrier of under 15 meV between them count as one.", "The highest power factor is sought among the dopings of 10¹⁷ to 10²¹ per cm³ that give the coefficient the carriers' own sign, and leave the Fermi level within 0.5 eV of the gap. At 600 and 900 K it is still rising at one of those limits.", "The remaining notes are on the crystal's structure and ground state.", "Another structure of this formula, one from the Materials Project in space group Pnma, lies 45 meV per atom below the crystal."]}, "run_times": {"this_property": ["r²SCAN+SOC single point with band energies, 3 runs (14 atoms, 4×4×4 k-mesh): from 10 s (bands at 16 k-points) to 22 s (bands at 62 k-points) on 16 vCPUs, summing to 42 s.", "BoltzTraP2, band interpolation and Boltzmann transport (14 atoms, 19 bands, 48 irreducible k-points): 10 s on 4 vCPUs (AMD EPYC).", "BoltzTraP2, band interpolation and search for valleys (14 atoms, 19 bands, 48 irreducible k-points): 2 s on 4 vCPUs (AMD EPYC).", "Together these used 12 vCPU-minutes."]}}